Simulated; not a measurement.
{"formula": "Cd4TeSe3", "space_group": "R3m", "property": "Raman spectrum", "method": {"name": "harmonic modes at Γ, from force constants by displacements in r²SCAN+rVV10, and Born charges and Raman tensors by perturbation theory in r²SCAN, with Placzek's formula for a powder's areas at 532 nm and 300 K, off resonance", "program": "The DFT code, with our own scripts for the modes, their symmetries and their areas", "known_error": "In our tests on 40 insulators, half of 110 measured Raman lines were met within 1.4%, and nine in ten within 7%."}, "notes": ["Strongest means of largest area. Widths aren't calculated, and a narrow line may stand taller.", "Only a few kinds of bond are examined in naming a mode's motion, so it may also stretch others.", "Polar modes are given at their transverse frequencies, with only the Raman area that is scattered within about 15 cm⁻¹ of those. Their longitudinal and oblique waves scatter at other frequencies, and are left out of the lines, the total and the shares.", "The values leave out spin–orbit coupling.", "The remaining notes are on the crystal's structure and ground state.", "The ground state's two gaps alone don't show whether spin–orbit coupling has inverted the bands.", "With spin–orbit coupling a gap in r²SCAN+rVV10 is usually too narrow, unless the bands are inverted, so it needn't be nearer the real one than the gap without."], "caution": "Some of these results are doubtful; see the notes after them.", "structure": {"cell": {"a": 4.388, "c": 42.991}, "sites": [["Cd", "3a", 0, 0, 0], ["Cd", "3a", 0, 0, 0.2419], ["Cd", "3a", 0, 0, 0.4943], ["Cd", "3a", 0, 0, 0.747], ["Te", "3a", 0, 0, 0.3074], ["Se", "3a", 0, 0, 0.0612], ["Se", "3a", 0, 0, 0.5559], ["Se", "3a", 0, 0, 0.8085]], "relaxed_in": "r²SCAN+rVV10", "starting_structure": "a calculated one from the Alexandria database"}, "values": {"lines_allowed_by_symmetry": 14, "strongest_line_cm-1": null, "strongest_line_percent_of_area": null, "strongest_line_efficiency_1e-9_per_cm_per_sr": null, "total_efficiency_1e-9_per_cm_per_sr": null, "lines": [{"frequency_cm-1": 23, "symmetry": "E", "area_percent_of_strongest": null, "kinetic_energy_and_motion": "Cd 56%, Te 28%, Se 16%"}, {"frequency_cm-1": 27, "symmetry": "E", "area_percent_of_strongest": null, "kinetic_energy_and_motion": "Cd 62%, Se 33%"}, {"frequency_cm-1": 31, "symmetry": "E", "area_percent_of_strongest": null, "kinetic_energy_and_motion": "Cd 65%, Se 33%"}, {"frequency_cm-1": 78, "symmetry": "A1", "area_percent_of_strongest": null, "kinetic_energy_and_motion": "Cd 58%, Te 23%, Se 18%"}, {"frequency_cm-1": 83, "symmetry": "A1", "area_percent_of_strongest": null, "kinetic_energy_and_motion": "Cd 66%, Se 33%"}, {"frequency_cm-1": 120, "symmetry": "A1", "area_percent_of_strongest": null, "kinetic_energy_and_motion": "Cd 81%, Se 16%"}, {"frequency_cm-1": 153, "symmetry": "E", "area_percent_of_strongest": null, "kinetic_energy_and_motion": "Cd 51%, Te 48%; stretches Cd–Te"}, {"frequency_cm-1": 154, "symmetry": "A1", "area_percent_of_strongest": null, "kinetic_energy_and_motion": "Te 47%, Cd 42%; stretches Cd–Te"}, {"frequency_cm-1": 162, "symmetry": "E", "area_percent_of_strongest": null, "kinetic_energy_and_motion": "Se 59%, Cd 40%; stretches Cd–Se"}, {"frequency_cm-1": 165, "symmetry": "E", "area_percent_of_strongest": null, "kinetic_energy_and_motion": "Se 63%, Cd 37%; stretches Cd–Se"}, {"frequency_cm-1": 168, "symmetry": "E", "area_percent_of_strongest": null, "kinetic_energy_and_motion": "Se 65%, Cd 35%; stretches Cd–Se"}, {"frequency_cm-1": 175, "symmetry": "A1", "area_percent_of_strongest": null, "kinetic_energy_and_motion": "Se 58%, Cd 33%; stretches Cd–Se"}, {"frequency_cm-1": 191, "symmetry": "A1", "area_percent_of_strongest": null, "kinetic_energy_and_motion": "Se 71%, Cd 28%; stretches Cd–Se"}, {"frequency_cm-1": 198, "symmetry": "A1", "area_percent_of_strongest": null, "kinetic_energy_and_motion": "Se 64%, Cd 36%; stretches Cd–Se"}], "optical_modes_by_where_symmetry_allows_them": {"Raman and infrared": "7A1 + 7E"}, "mean_electronic_permittivity": 6.95}, "ground_state": {"method": "r²SCAN+rVV10", "program": "dft", "energy_above_hull_meV_per_atom": 14, "magnetic_order": "none"}, "notes_on_the_results": {"notes": ["In r²SCAN+rVV10 the least direct gap is only 0.48 eV, under our limit of 0.7 eV, below which a response of third order depends strongly on the gap, and may not be converged. So the lines' areas are unsettled, and nothing that rests on them counts as a value.", "Its lines under 50 cm⁻¹ aren't counted among the strongest, in the shares or in the efficiencies. They lie close to the laser's own line, and their areas go nearly as the inverse square of an unsure frequency. As calculated, and in percent of the strongest line above 50 cm⁻¹, those areas are 6 at 23, 2 at 27 and 1 at 31 cm⁻¹.", "By the unsettled areas, the line of largest area above 50 cm⁻¹, at 198 cm⁻¹ and of symmetry A1, has an efficiency of 969 × 10⁻⁹ per cm and steradian, and 34% of the area of all the transverse lines above 50 cm⁻¹. Together, they have 2848 × 10⁻⁹ per cm and steradian.", "The line at 83 cm⁻¹ is 84% as strong as the strongest, so a small error could make them change places.", "In the vibration at 198 cm⁻¹, with the largest move of an atom taken as 0.1 Å, the first-order changes of length include −0.12 to +0.16 Å for Cd–Se (2.63 to 2.67 Å long, and changing most at 2.63) and −0.03 to 0.00 Å for Cd–Te (2.77 to 2.82 Å long, and changing most at 2.77).", "For the three strongest lines above 50 cm⁻¹ by the unsettled areas, the sites with at least 15% of the kinetic energy are: Se1 (39%), Se2 (23%) and Cd1 (22%) in the A1 line at 198 cm⁻¹; Cd3 (20%), Cd4 (16%), Se1 (16%), Cd2 (15%) and Se2 (15%) in the A1 line at 83 cm⁻¹; Cd2 (22%), Cd4 (21%), Cd1 (20%) and Cd3 (18%) in the A1 line at 120 cm⁻¹. An element's sites are numbered in the structure's order.", "With a least direct gap of only 0.48 eV in r²SCAN+rVV10, the Raman strengths are rough, and in our test a gap of 1.2 eV gave ZnO the wrong strongest line. They grow fast as a gap narrows, so any error in the gap shows in them, and a laser of 2.33 eV that is near the real gap, or above it, gives other strengths, by resonance.", "A separate calculation of its harmonic spectrum, by frozen waves, found no imaginary mode at its own wavevectors.", "The remaining notes are on the crystal's structure and ground state.", "Another structure of this formula, one from the Materials Project in space group Pmm2, lies 6 meV per atom below the crystal.", "In r²SCAN+rVV10, a gap as narrow as this crystal's is often half the real one, or less."]}, "run_times": {"this_property": ["r²SCAN+rVV10 finite-difference Γ-point phonons with their ground state (8 atoms, 196 k-points): 91 s on 16 vCPUs (AMD EPYC).", "r²SCAN DFPT permittivity and Born charges with their ground state (8 atoms, 196 k-points, further k-points of its own for the field's response): 56 s on 16 vCPUs (AMD EPYC).", "r²SCAN DFPT Raman tensors and χ⁽²⁾ with their ground state (8 atoms, 49 k-points, 392-point k-mesh for the density and further k-points of its own for the field's response): 7.6 min on 16 vCPUs (AMD EPYC).", "Together these used 2.7 vCPU-hours."]}}